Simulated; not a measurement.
{"material": "amorphous Mg₀.₅Ti₀.₅O₁.₂₉N₀.₁₄ on SiGe₃", "family": "amorphous insulators on silicon, germanium and other cubic channels", "design": {"channel": "SiGe3", "host": "Mg", "guest": "Ti", "share": 0.5, "nitrogen": 0.1}, "what": "one cell of amorphous Mg₀.₅Ti₀.₅O₁.₂₉N₀.₁₄", "formula": "Mg23Ti23N6O60", "method": "Quenched from the melt with the learned potential PET-MAD, which also gave the vibrations, and relaxed with its cell in r²SCAN (our DFT code). The gap with vibrations is from one snapshot, so its difference from the gap at rest is noisy. A gap is at Γ. It passes over one filled level for every 20 anions, and up to as many empty ones that are spread over fewer than ten atoms. The optical permittivity is from r²SCAN in VASP.", "check_against_measurements": {"summary": "This method failed its check, against internal photoemission from one group on 12 channels and photoemission from seven groups on silicon. Between channels, a change in the insulator's conduction edge over the channel's valence edge was 0.68 eV off (root mean square), where 0.5 was allowed and predicting no change gives 0.70. A change of insulator was 0.69 eV off for electrons, against 0.64, and 0.87 for holes, against 0.92. Without silica, both were about twice as far off as predicting no change. Against internal photoemission, the conduction edges of insulators other than silica lay 0.5 eV too low on silicon, on average, and 0.5 eV too high on germanium. Barriers for holes were 0.7 eV too high on average, and Al₂O₃'s and HfO₂'s on silicon 0.9 to 2.3 eV too high. Nine of the alloy channels weren't compared, SiGe among them. The channel's gap, which the barrier for electrons subtracts, is unchecked, as are the density, the permittivity and the bonds.", "properties": {}}, "caveats": ["By our own rule, a cell is partly crystallised if its cations' strongest Bragg peak is over half a perfect crystal's. Glassy ones have 0.15 to 0.4 of it, and some lie between.", "The hybrid's gaps of these glasses can miss those of real films by about 2 eV either way. Silica's is 9.9 eV against a measured 8.9 (Afanas'ev and Stesmans, 2000)."], "quench_ps": 14.7, "partly_crystallised": false, "density_g_cm3": 3.327, "optical_permittivity_zz": 4.11, "gap_ev": {"r2scan": 3.245, "hse06": 4.34, "dielectric_dependent_pbe0": 5.045, "dielectric_dependent_pbe0_with_vibrations": 4.724}, "cations": {"Mg": {"anions_around": 4.783, "median_bond_angstrom": 2.039}, "Ti": {"anions_around": 5.304, "median_bond_angstrom": 1.931}}, "largest_force_left_ev_angstrom": 0.054, "structure_from_learned_potential": {"lattice_angstrom": [[11.05, 0.0, 0.0], [0.0, 11.05, 0.0], [0.0, 0.0, 11.05]], "sites_fractional": [["N", 0.0394, 0.4918, 0.9116], ["O", 0.8422, 0.3201, 0.9245], ["Ti", 0.1164, 0.3861, 0.8086], ["Ti", 0.0339, 0.1902, 0.3253], ["Mg", 0.5458, 0.2869, 0.2134], ["O", 0.8929, 0.4331, 0.1518], ["O", 0.1574, 0.6791, 0.513], ["Mg", 0.3816, 0.3047, 0.9325], ["Mg", 0.4545, 0.9628, 0.5811], ["O", 0.0052, 0.0228, 0.2879], ["Mg", 0.036, 0.7289, 0.2458], ["O", 0.435, 0.3377, 0.3593], ["Ti", 0.3094, 0.4366, 0.6364], ["Mg", 0.6571, 0.567, 0.9318], ["Mg", 0.0778, 0.6436, 0.676], ["Mg", 0.9703, 0.4698, 0.322], ["Ti", 0.2868, 0.8529, 0.7588], ["O", 0.4005, 0.6985, 0.4189], ["Mg", 0.3527, 0.5929, 0.8477], ["O", 0.1938, 0.2659, 0.6431], ["O", 0.7828, 0.8044, 0.5711], ["O", 0.5815, 0.1541, 0.3454], ["Ti", 0.1414, 0.0858, 0.904], ["Ti", 0.2546, 0.6023, 0.3691], ["O", 0.5331, 0.8888, 0.4403], ["O", 0.0809, 0.3516, 0.3951], ["O", 0.9488, 0.3167, 0.7002], ["Mg", 0.5541, 0.0247, 0.1067], ["O", 0.5857, 0.6495, 0.2537], ["O", 0.638, 0.1813, 0.0968], ["O", 0.6082, 0.9406, 0.9666], ["O", 0.9806, 0.1953, 0.1309], ["O", 0.125, 0.4709, 0.6538], ["O", 0.1523, 0.0113, 0.059], ["Ti", 0.5729, 0.4475, 0.6385], ["Ti", 0.6348, 0.0009, 0.3694], ["Ti", 0.9888, 0.3312, 0.0458], ["O", 0.0632, 0.151, 0.4935], ["O", 0.2755, 0.5938, 0.0108], ["O", 0.6445, 0.4278, 0.0515], ["O", 0.6625, 0.406, 0.2975], ["Mg", 0.2829, 0.884, 0.0867], ["O", 0.7978, 0.6303, 0.8504], ["O", 0.0465, 0.7026, 0.0748], ["N", 0.4272, 0.5455, 0.6786], ["Ti", 0.9215, 0.9356, 0.4005], ["Ti", 0.8433, 0.7296, 0.7222], ["Ti", 0.497, 0.7783, 0.2993], ["Ti", 0.7525, 0.3175, 0.4178], ["O", 0.2838, 0.4139, 0.8286], ["Ti", 0.1265, 0.5554, 0.0518], ["O", 0.8442, 0.8989, 0.046], ["O", 0.4529, 0.8273, 0.7061], ["O", 0.858, 0.4251, 0.47], ["O", 0.503, 0.6513, 0.9383], ["Mg", 0.7921, 0.6014, 0.4891], ["Mg", 0.855, 0.4712, 0.7717], ["O", 0.672, 0.4468, 0.7667], ["Mg", 0.4825, 0.6921, 0.5819], ["O", 0.2837, 0.4789, 0.4705], ["N", 0.9852, 0.7789, 0.7809], ["Ti", 0.7522, 0.9679, 0.6206], ["O", 0.7626, 0.6493, 0.0782], ["O", 0.1839, 0.8106, 0.3119], ["O", 0.3852, 0.0271, 0.1518], ["O", 0.1339, 0.3919, 0.1143], ["O", 0.6115, 0.5661, 0.5182], ["O", 0.4358, 0.3243, 0.6254], ["O", 0.959, 0.0394, 0.8944], ["O", 0.744, 0.8768, 0.7848], ["Mg", 0.2735, 0.3657, 0.2572], ["Mg", 0.4263, 0.6214, 0.1025], ["Mg", 0.2192, 0.0973, 0.5845], ["Ti", 0.756, 0.5227, 0.1862], ["O", 0.5408, 0.2644, 0.8723], ["O", 0.8976, 0.5934, 0.6356], ["Mg", 0.0062, 0.9449, 0.7157], ["Ti", 0.2839, 0.1463, 0.1218], ["O", 0.7384, 0.1353, 0.8598], ["Mg", 0.9139, 0.7142, 0.9606], ["O", 0.8908, 0.8174, 0.2962], ["Mg", 0.7604, 0.7975, 0.1741], ["O", 0.2342, 0.7043, 0.7594], ["O", 0.1134, 0.573, 0.2764], ["O", 0.6059, 0.0391, 0.6404], ["Mg", 0.6153, 0.1969, 0.7226], ["Ti", 0.9061, 0.191, 0.8174], ["O", 0.2776, 0.9141, 0.577], ["Mg", 0.5132, 0.5123, 0.3595], ["O", 0.2838, 0.1595, 0.9437], ["N", 0.642, 0.2942, 0.5519], ["Ti", 0.175, 0.8322, 0.4725], ["O", 0.3366, 0.8751, 0.9132], ["O", 0.0312, 0.9005, 0.5259], ["O", 0.3861, 0.1156, 0.5202], ["O", 0.3565, 0.5336, 0.2493], ["Ti", 0.4858, 0.2372, 0.4772], ["O", 0.6266, 0.9077, 0.2288], ["O", 0.834, 0.5949, 0.312], ["O", 0.4005, 0.7846, 0.1719], ["Mg", 0.9758, 0.0161, 0.1046], ["Ti", 0.6712, 0.2807, 0.9723], ["Mg", 0.5112, 0.8204, 0.8809], ["O", 0.8725, 0.2278, 0.3433], ["O", 0.1719, 0.0063, 0.7563], ["O", 0.384, 0.2845, 0.1179], ["Ti", 0.0602, 0.3136, 0.5593], ["O", 0.1996, 0.1932, 0.2572], ["N", 0.7783, 0.0101, 0.4482], ["N", 0.0623, 0.2395, 0.8931], ["O", 0.8757, 0.0654, 0.6789], ["Ti", 0.7606, 0.9706, 0.9161]]}, "structure_after_r2scan": {"lattice_angstrom": [[10.815, -0.379, -0.108], [-0.379, 11.581, 0.173], [-0.108, 0.173, 10.791]], "sites_fractional": [["N", 0.0386, 0.4784, 0.9035], ["O", 0.8453, 0.31, 0.9256], ["Ti", 0.1118, 0.3809, 0.802], ["Ti", 0.0265, 0.171, 0.3257], ["Mg", 0.5465, 0.2899, 0.2121], ["O", 0.9074, 0.4314, 0.1386], ["O", 0.1231, 0.6822, 0.4643], ["Mg", 0.381, 0.2983, 0.93], ["Mg", 0.4457, 0.9608, 0.5961], ["O", 0.9722, 0.0203, 0.2899], ["Mg", 0.0183, 0.703, 0.2625], ["O", 0.437, 0.3422, 0.3589], ["Ti", 0.3186, 0.4359, 0.6417], ["Mg", 0.657, 0.5779, 0.9269], ["Mg", 0.0914, 0.6285, 0.6401], ["Mg", 0.9912, 0.4497, 0.3136], ["Ti", 0.2357, 0.8359, 0.7595], ["O", 0.3621, 0.7332, 0.4262], ["Mg", 0.3496, 0.5841, 0.8503], ["O", 0.2039, 0.2737, 0.639], ["O", 0.8415, 0.8369, 0.575], ["O", 0.5919, 0.1768, 0.3545], ["Ti", 0.1358, 0.085, 0.9029], ["Ti", 0.2644, 0.6001, 0.3584], ["O", 0.5068, 0.9197, 0.4333], ["O", 0.1026, 0.3396, 0.3826], ["O", 0.9574, 0.3051, 0.6999], ["Mg", 0.5488, 0.0288, 0.0907], ["O", 0.5897, 0.693, 0.2976], ["O", 0.6307, 0.1866, 0.0949], ["O", 0.5979, 0.9389, 0.9565], ["O", 0.9754, 0.1927, 0.1391], ["O", 0.1282, 0.463, 0.6403], ["O", 0.1435, 0.0138, 0.0645], ["Ti", 0.5859, 0.4514, 0.6481], ["Ti", 0.6246, 0.021, 0.3637], ["Ti", 0.9981, 0.3201, 0.0439], ["O", 0.0643, 0.1482, 0.5007], ["O", 0.2625, 0.598, 0.0086], ["O", 0.6538, 0.4252, 0.0469], ["O", 0.6757, 0.411, 0.2971], ["Mg", 0.254, 0.8784, 0.1069], ["O", 0.822, 0.6544, 0.8584], ["O", 0.0322, 0.6866, 0.0789], ["N", 0.4468, 0.5436, 0.6864], ["Ti", 0.8994, 0.9107, 0.4039], ["Ti", 0.8849, 0.7453, 0.7213], ["Ti", 0.4843, 0.8027, 0.3071], ["Ti", 0.7586, 0.313, 0.4267], ["O", 0.2867, 0.4119, 0.8306], ["Ti", 0.1128, 0.5526, 0.0549], ["O", 0.8297, 0.8887, 0.0541], ["O", 0.4324, 0.8332, 0.7197], ["O", 0.8882, 0.4097, 0.4771], ["O", 0.5007, 0.6553, 0.9418], ["Mg", 0.8203, 0.5669, 0.4853], ["Mg", 0.8697, 0.4953, 0.7962], ["O", 0.6879, 0.467, 0.7822], ["Mg", 0.4002, 0.7002, 0.6137], ["O", 0.2983, 0.5008, 0.4774], ["N", 0.0456, 0.7979, 0.7457], ["Ti", 0.7576, 0.9747, 0.6242], ["O", 0.7443, 0.6444, 0.0941], ["O", 0.1715, 0.8322, 0.2743], ["O", 0.3836, 0.0244, 0.1594], ["O", 0.1404, 0.3891, 0.1151], ["O", 0.641, 0.5348, 0.5121], ["O", 0.4408, 0.3386, 0.6169], ["O", 0.9432, 0.046, 0.9141], ["O", 0.7723, 0.874, 0.787], ["Mg", 0.2692, 0.3497, 0.2569], ["Mg", 0.4155, 0.636, 0.1006], ["Mg", 0.2266, 0.1113, 0.5927], ["Ti", 0.7739, 0.5074, 0.1798], ["O", 0.5414, 0.2675, 0.8604], ["O", 0.9072, 0.6047, 0.6413], ["Mg", 0.0184, 0.9589, 0.6574], ["Ti", 0.2829, 0.1345, 0.1258], ["O", 0.7331, 0.1297, 0.8589], ["Mg", 0.8849, 0.7338, 0.0019], ["O", 0.873, 0.7979, 0.2992], ["Mg", 0.7246, 0.7892, 0.191], ["O", 0.2486, 0.6788, 0.725], ["O", 0.1264, 0.5652, 0.2564], ["O", 0.6096, 0.0262, 0.654], ["Mg", 0.6092, 0.1789, 0.7256], ["Ti", 0.9026, 0.1879, 0.8187], ["O", 0.2648, 0.9068, 0.5787], ["Mg", 0.5306, 0.5116, 0.361], ["O", 0.29, 0.149, 0.9427], ["N", 0.6517, 0.2876, 0.5667], ["Ti", 0.1852, 0.8311, 0.4413], ["O", 0.2898, 0.856, 0.9174], ["O", 0.0506, 0.9097, 0.487], ["O", 0.3997, 0.1205, 0.5468], ["O", 0.3788, 0.5443, 0.2531], ["Ti", 0.4911, 0.2444, 0.4832], ["O", 0.6193, 0.9264, 0.2267], ["O", 0.8696, 0.576, 0.3078], ["O", 0.3983, 0.7896, 0.1635], ["Mg", 0.9641, 0.0177, 0.1067], ["Ti", 0.6734, 0.2853, 0.9682], ["Mg", 0.4769, 0.8215, 0.8931], ["O", 0.8692, 0.2244, 0.3559], ["O", 0.1633, 0.025, 0.7494], ["O", 0.381, 0.279, 0.1185], ["Ti", 0.0639, 0.3079, 0.5504], ["O", 0.1969, 0.1749, 0.262], ["N", 0.767, 0.0036, 0.4468], ["N", 0.0684, 0.2361, 0.8979], ["O", 0.8847, 0.0718, 0.6784], ["Ti", 0.7607, 0.9673, 0.9142]]}, "run_times": ["r²SCAN and HSE06 on the channel's crystal in our DFT code (8 atoms): 227 s on 16 vCPUs (AMD EPYC).", "melt, quench and vibrations of the glass with PET-MAD, 6 runs (112 atoms): 2,342 to 2,683 s each on 4 vCPUs (AMD EPYC).", "r²SCAN relaxation of the glass in our DFT code, 6 runs (112 atoms): 168 to 383 s each on 16 vCPUs (AMD EPYC, Intel Xeon).", "levels of the glass in our DFT code, once with HSE06 and twice with dielectric-dependent PBE0, 6 runs (112 atoms): 329 to 801 s each on 16 vCPUs (AMD EPYC, Intel Xeon).", "melt and quench of the insulator on the channel with PET-MAD, 10 runs (244 atoms): 543 to 1,550 s each on 16 vCPUs (AMD EPYC, Intel Xeon).", "r²SCAN relaxation of the stack in our DFT code, 10 runs (244 atoms): 250 to 735 s each on 16 vCPUs (AMD EPYC, Intel Xeon)."]}